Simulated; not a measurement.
{"formula": "Y4N2S", "space_group": "C2/m", "property": "band gap", "method": {"name": "HSE06, without phonons or spin–orbit coupling", "program": "dft", "known_error": "In our tests HSE06 left no gap in two magnets that are measured to have one of about 1 eV or more."}, "notes": ["The calculation keeps the crystal's symmetry, so it could miss a gap that needs orbitals or charges to order, or atoms to pair."], "caution": "The crystal's structure or ground state is in some doubt; see the notes after the results.", "values": {"band_gap_eV": 0.0}, "structure": {"cell": {"a": 13.822, "b": 3.559, "c": 6.142, "beta": 115.73}, "sites": [["Y", "4i", 0.1432, 0, 0.8064], ["Y", "4i", 0.357, 0, 0.6837], ["N", "4i", 0.2563, 0, 0.2505], ["S", "2a", 0, 0, 0]], "relaxed_in": "r²SCAN", "starting_structure": "a calculated one from the Alexandria database"}, "ground_state": {"method": "r²SCAN", "program": "dft", "energy_above_hull_meV_per_atom": 119, "band_gap_eV": 0.0, "magnetic_order": "ferromagnetic", "kind_of_order_is_decided_in_this_method": false}, "notes_on_the_results": {"notes": ["Neither spin has a gap at the Fermi level in HSE06.", "The remaining notes are on the crystal's structure and ground state.", "The magnetic order is undecided, since a rougher run with opposed spins, which are slight within the atomic spheres, ended near or below parallel spins and wasn't followed up. DFT often gives a metal weak moments that the real one lacks, so this one's may not be real."]}, "run_times": {"this_property": ["HSE06 single point with band energies (7 atoms, 135 k-points, bands at 14 k-points, spin-polarised): 64 s on 16 vCPUs (AMD EPYC)."]}}